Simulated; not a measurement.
{"material": "amorphous Si₁O₀.₈N₀.₈ on SiGe₃", "family": "amorphous insulators on silicon, germanium and other cubic channels", "design": {"channel": "SiGe3", "host": "Si", "guest": null, "share": 0.4, "nitrogen": 0.5}, "what": "one periodic stack of amorphous Si₁O₀.₈N₀.₈ and SiGe₃(001), with two interfaces", "formula": "Ge64N52O52Si81", "method": "A stack is periodic, with two abrupt interfaces on SiGe₃(001), and has no native oxide, interlayer, hydrogen or fixed charge. The insulator has just enough extra anions to take the electrons of the faces' cut bonds. The channel is an unstrained, ordered cell of eight atoms, and not a random alloy. The insulator was melted and quenched between the faces by the learned potential PET-MAD, with every mass set to 25 u, under restraints that keep the channel whole, its back bonds free of anions, the anions apart and the film unpolarised. Then r²SCAN relaxed it for up to about eight steps at one k-point, with the channel's inner planes held, and lined up the two sides by the potentials at their atoms. The insulator's edges are medians over 5 cells of the glass alone, which PET-MAD quenched and r²SCAN relaxed. They are from PBE0 with 1/ε∞ of exact exchange, in one snapshot of PET-MAD's zero-point and 300 K vibrations. The channel's edges are HSE06's at r²SCAN's lattice, with the valence edge raised as spin–orbit coupling raises r²SCAN's. The code is our DFT code, but for the channel's lattice and spin–orbit shift and the glass's ε∞, which are VASP's.", "check_against_measurements": {"summary": "This method failed its check, against internal photoemission from one group on 12 channels and photoemission from seven groups on silicon. Between channels, a change in the insulator's conduction edge over the channel's valence edge was 0.68 eV off (root mean square), where 0.5 was allowed and predicting no change gives 0.70. A change of insulator was 0.69 eV off for electrons, against 0.64, and 0.87 for holes, against 0.92. Without silica, both were about twice as far off as predicting no change. Against internal photoemission, the conduction edges of insulators other than silica lay 0.5 eV too low on silicon, on average, and 0.5 eV too high on germanium. Barriers for holes were 0.7 eV too high on average, and Al₂O₃'s and HfO₂'s on silicon 0.9 to 2.3 eV too high. Nine of the alloy channels weren't compared, SiGe among them. The channel's gap, which the barrier for electrons subtracts, is unchecked, as are the density, the permittivity and the bonds.", "properties": {}}, "caveats": ["The potential feels no long-range field, and it sets where the ions near the interface end up, and so the interface's dipole. Melting eight pairs again in r²SCAN moved their mean barriers by up to 0.7 eV, and the standard errors leave that out.", "A stack has a gap if r²SCAN gives it over 0.3 eV at its one k-point. The others are averaged in, and the mean is unsound if they are the majority.", "By our own rule, a cell is partly crystallised if its cations' strongest Bragg peak is over half a perfect crystal's. Glassy ones have 0.15 to 0.4 of it, and some lie between.", "The hybrid's gaps of these glasses can miss those of real films by about 2 eV either way. Silica's is 9.9 eV against a measured 8.9 (Afanas'ev and Stesmans, 2000)."], "this_stack": {"electron_barrier_ev": null, "hole_barrier_ev": null, "r2scan_gap_at_one_k_point_ev": 0.016}, "mean_of_all_stacks": {"electron_barrier_ev": null, "hole_barrier_ev": null, "percent_with_a_gap": 10.0}, "partly_crystallised": false, "strongest_bragg_peak_of_the_cations": 0.24, "mean_atom_of_the_channel_faces": {"bonds_to_insulator_anions": 1.812, "bonds_to_insulator_cations": 0.125, "bonds_along_the_face": 0.0, "share_with_under_four_bonds": 0.188}, "largest_force_left_ev_angstrom": 0.07, "quench_ps": 13.8, "structure_from_learned_potential": {"lattice_angstrom": [[11.229, 0.0, 0.0], [0.0, 11.229, 0.0], [0.0, 0.0, 32.208]], "sites_fractional": [["Ge", 0.0259, 0.0321, 0.4314], ["Ge", 0.2404, 0.2295, 0.4403], ["Ge", 0.0053, 0.5142, 0.4382], ["Ge", 0.2293, 0.7147, 0.4424], ["Ge", 0.5433, 0.004, 0.4345], ["Ge", 0.7325, 0.2225, 0.4352], ["Ge", 0.5543, 0.5349, 0.4308], ["Ge", 0.7574, 0.7283, 0.4362], ["Ge", 0.3797, 0.1124, 0.3962], ["Ge", 0.379, 0.6235, 0.3954], ["Ge", 0.8816, 0.1321, 0.3886], ["Ge", 0.8775, 0.616, 0.3886], ["Si", 0.1311, 0.3763, 0.3968], ["Si", 0.1308, 0.8694, 0.3961], ["Si", 0.6287, 0.3663, 0.3914], ["Si", 0.6545, 0.8773, 0.3903], ["Si", 0.2503, 0.9933, 0.3515], ["Si", 0.2519, 0.4981, 0.3516], ["Si", 0.7594, 0.0041, 0.3469], ["Si", 0.7481, 0.493, 0.3485], ["Ge", 0.0081, 0.2618, 0.3491], ["Ge", 0.0036, 0.7532, 0.3499], ["Ge", 0.4954, 0.2475, 0.3503], ["Ge", 0.507, 0.7573, 0.3513], ["Ge", 0.1264, 0.1236, 0.3051], ["Ge", 0.3736, 0.3764, 0.3051], ["Ge", 0.1264, 0.6236, 0.3051], ["Ge", 0.3736, 0.8764, 0.3051], ["Ge", 0.6264, 0.1236, 0.3051], ["Ge", 0.8736, 0.3764, 0.3051], ["Ge", 0.6264, 0.6236, 0.3051], ["Ge", 0.8736, 0.8764, 0.3051], ["Ge", 0.0014, 0.9986, 0.2605], ["Ge", 0.2486, 0.2514, 0.2605], ["Ge", 0.0014, 0.4986, 0.2605], ["Ge", 0.2486, 0.7514, 0.2605], ["Ge", 0.5014, 0.9986, 0.2605], ["Ge", 0.7486, 0.2514, 0.2605], ["Ge", 0.5014, 0.4986, 0.2605], ["Ge", 0.7486, 0.7514, 0.2605], ["Ge", 0.3736, 0.1236, 0.2169], ["Ge", 0.3736, 0.6236, 0.2169], ["Ge", 0.8736, 0.1236, 0.2169], ["Ge", 0.8736, 0.6236, 0.2169], ["Si", 0.1264, 0.3764, 0.2169], ["Si", 0.1264, 0.8764, 0.2169], ["Si", 0.6264, 0.3764, 0.2169], ["Si", 0.6264, 0.8764, 0.2169], ["Si", 0.2486, 0.9986, 0.1743], ["Si", 0.2486, 0.4986, 0.1743], ["Si", 0.7486, 0.9986, 0.1743], ["Si", 0.7486, 0.4986, 0.1743], ["Ge", 0.0014, 0.2514, 0.1743], ["Ge", 0.0014, 0.7514, 0.1743], ["Ge", 0.5014, 0.2514, 0.1743], ["Ge", 0.5014, 0.7514, 0.1743], ["Ge", 0.1264, 0.1236, 0.1307], ["Ge", 0.3736, 0.3764, 0.1307], ["Ge", 0.1264, 0.6236, 0.1307], ["Ge", 0.3736, 0.8764, 0.1307], ["Ge", 0.6264, 0.1236, 0.1307], ["Ge", 0.8736, 0.3764, 0.1307], ["Ge", 0.6264, 0.6236, 0.1307], ["Ge", 0.8736, 0.8764, 0.1307], ["Ge", 0.9987, 0.0013, 0.0861], ["Ge", 0.2432, 0.2605, 0.0851], ["Ge", 0.9989, 0.5068, 0.0809], ["Ge", 0.2377, 0.7567, 0.0861], ["Ge", 0.4941, 0.0112, 0.0852], ["Ge", 0.7447, 0.2576, 0.0864], ["Ge", 0.501, 0.4936, 0.0893], ["Ge", 0.7468, 0.7558, 0.0865], ["Ge", 0.3652, 0.1376, 0.0405], ["Ge", 0.3582, 0.6083, 0.0512], ["Ge", 0.8688, 0.1323, 0.0441], ["Ge", 0.8531, 0.6246, 0.0374], ["Si", 0.143, 0.397, 0.0367], ["Si", 0.1204, 0.8841, 0.0403], ["Si", 0.619, 0.3775, 0.0433], ["Si", 0.6344, 0.8984, 0.0455], ["Si", 0.2211, 0.0331, 0.9987], ["Si", 0.2967, 0.4962, 0.9894], ["Si", 0.7647, 0.001, 0.9972], ["Si", 0.6855, 0.5301, 0.9968], ["Ge", 0.0146, 0.2502, 0.0066], ["Ge", 0.9583, 0.7861, 0.0007], ["Ge", 0.4949, 0.2652, 0.9967], ["Ge", 0.5031, 0.7458, 0.0261], ["Si", 0.4259, 0.837, 0.4975], ["N", 0.9275, 0.649, 0.6992], ["Si", 0.1736, 0.4136, 0.6726], ["Si", 0.134, 0.6086, 0.8495], ["N", 0.1059, 0.1793, 0.8941], ["Si", 0.7279, 0.8027, 0.8811], ["O", 0.2255, 0.472, 0.6292], ["N", 0.3132, 0.7194, 0.6817], ["Si", 0.8489, 0.8597, 0.5889], ["Si", 0.8364, 0.5469, 0.7127], ["N", 0.2832, 0.6086, 0.8573], ["Si", 0.744, 0.2417, 0.663], ["Si", 0.3255, 0.6395, 0.909], ["N", 0.6994, 0.9057, 0.5949], ["Si", 0.4421, 0.3214, 0.7813], ["N", 0.8759, 0.8217, 0.8936], ["O", 0.3892, 0.942, 0.6682], ["N", 0.4729, 0.9617, 0.8231], ["O", 0.3126, 0.6435, 0.7668], ["N", 0.0898, 0.6821, 0.5499], ["Si", 0.1697, 0.7706, 0.6713], ["O", 0.6612, 0.5362, 0.8612], ["O", 0.3032, 0.2848, 0.4875], ["N", 0.0702, 0.2485, 0.7497], ["Si", 0.3592, 0.9927, 0.5574], ["N", 0.6891, 0.5511, 0.7057], ["Si", 0.9351, 0.8792, 0.4974], ["O", 0.3384, 0.5968, 0.5737], ["Si", 0.0631, 0.0905, 0.934], ["Si", 0.3332, 0.938, 0.8243], ["O", 0.1732, 0.1607, 0.8169], ["N", 0.4763, 0.7703, 0.6165], ["N", 0.1532, 0.9132, 0.655], ["O", 0.5483, 0.7762, 0.6955], ["Si", 0.2268, 0.2159, 0.7305], ["N", 0.8768, 0.5647, 0.9], ["N", 0.2945, 0.1263, 0.5557], ["O", 0.8164, 0.0686, 0.7606], ["O", 0.5097, 0.3489, 0.9013], ["N", 0.933, 0.9172, 0.6987], ["Si", 0.05, 0.1516, 0.7904], ["Si", 0.6407, 0.6324, 0.8144], ["Si", 0.0153, 0.6489, 0.5972], ["Si", 0.8079, 0.2796, 0.5745], ["N", 0.5232, 0.9318, 0.9579], ["N", 0.8697, 0.9097, 0.9751], ["O", 0.6985, 0.0767, 0.96], ["O", 0.4563, 0.5814, 0.9163], ["Si", 0.5885, 0.0143, 0.8478], ["Si", 0.939, 0.4513, 0.8711], ["N", 0.0273, 0.3696, 0.6746], ["Si", 0.9075, 0.9595, 0.7508], ["Si", 0.3759, 0.5781, 0.8154], ["Si", 0.0005, 0.2462, 0.6404], ["O", 0.08, 0.482, 0.8641], ["Si", 0.7945, 0.1519, 0.8004], ["N", 0.8512, 0.2681, 0.6239], ["N", 0.6565, 0.62, 0.4587], ["O", 0.7122, 0.5254, 0.7893], ["O", 0.5081, 0.2373, 0.5231], ["Si", 0.4348, 0.805, 0.6662], ["N", 0.9122, 0.0895, 0.917], ["O", 0.8961, 0.4405, 0.8245], ["N", 0.2318, 0.0584, 0.7184], ["O", 0.2443, 0.2951, 0.6876], ["N", 0.0749, 0.9365, 0.926], ["N", 0.124, 0.6051, 0.4647], ["Si", 0.6638, 0.0591, 0.597], ["Si", 0.9561, 0.1894, 0.878], ["Si", 0.9428, 0.7766, 0.7226], ["O", 0.2141, 0.5152, 0.7074], ["Si", 0.3657, 0.2481, 0.5312], ["Si", 0.2194, 0.1381, 0.8632], ["O", 0.5072, 0.2615, 0.8238], ["O", 0.708, 0.7478, 0.8359], ["N", 0.7073, 0.1604, 0.5597], ["O", 0.2836, 0.1242, 0.6351], ["O", 0.0988, 0.688, 0.6375], ["Si", 0.2464, 0.2138, 0.5971], ["O", 0.9202, 0.0006, 0.4713], ["N", 0.6629, 0.483, 0.9458], ["O", 0.8885, 0.7228, 0.5991], ["O", 0.8653, 0.8861, 0.5403], ["Si", 0.4738, 0.2419, 0.8712], ["N", 0.9315, 0.1632, 0.8263], ["N", 0.2839, 0.9836, 0.9539], ["Si", 0.1637, 0.9511, 0.7476], ["N", 0.1539, 0.4546, 0.5429], ["N", 0.1244, 0.7933, 0.7272], ["O", 0.5994, 0.6451, 0.9999], ["O", 0.7492, 0.4047, 0.5542], ["O", 0.6888, 0.7063, 0.9168], ["Si", 0.5113, 0.457, 0.9343], ["Si", 0.0796, 0.5629, 0.5141], ["Si", 0.1785, 0.7982, 0.5308], ["N", 0.6587, 0.9354, 0.8861], ["N", 0.7472, 0.2981, 0.4862], ["N", 0.6353, 0.1107, 0.4656], ["N", 0.2805, 0.8547, 0.5689], ["N", 0.3369, 0.2416, 0.7619], ["N", 0.25, 0.985, 0.8657], ["Si", 0.0425, 0.3812, 0.5696], ["Si", 0.8441, 0.3913, 0.5134], ["N", 0.8833, 0.4298, 0.7417], ["Si", 0.3341, 0.5935, 0.7118], ["Si", 0.9202, 0.9362, 0.9235], ["N", 0.1081, 0.1299, 0.9827], ["Si", 0.6439, 0.1992, 0.5106], ["O", 0.9329, 0.9468, 0.6148], ["Si", 0.1939, 0.7369, 0.7719], ["N", 0.6325, 0.3311, 0.6727], ["Si", 0.8052, 0.4189, 0.7871], ["O", 0.7533, 0.2854, 0.7908], ["O", 0.0775, 0.7038, 0.8814], ["O", 0.915, 0.323, 0.893], ["Si", 0.7201, 0.5683, 0.9044], ["Si", 0.6042, 0.0126, 0.9278], ["O", 0.6076, 0.7001, 0.7675], ["Si", 0.2614, 0.0164, 0.6678], ["N", 0.499, 0.778, 0.5406], ["O", 0.2505, 0.57, 0.948], ["O", 0.1275, 0.1289, 0.4574], ["N", 0.8883, 0.8198, 0.7684], ["N", 0.474, 0.5471, 0.71], ["O", 0.4031, 0.9777, 0.5097], ["N", 0.0352, 0.1208, 0.6625], ["O", 0.3821, 0.4433, 0.803], ["O", 0.9872, 0.5053, 0.5946], ["O", 0.3346, 0.2133, 0.8769], ["O", 0.5516, 0.3639, 0.7516], ["Si", 0.9546, 0.6957, 0.9082], ["O", 0.5469, 0.1172, 0.8891], ["O", 0.1111, 0.6577, 0.8025], ["Si", 0.5851, 0.4279, 0.7068], ["O", 0.3758, 0.7918, 0.9967], ["O", 0.0803, 0.8801, 0.507], ["N", 0.043, 0.0107, 0.771], ["O", 0.8443, 0.2314, 0.7017], ["O", 0.0005, 0.7029, 0.9561], ["O", 0.6899, 0.0891, 0.8256], ["O", 0.4958, 0.6414, 0.827], ["O", 0.4976, 0.8554, 0.455], ["N", 0.9358, 0.3022, 0.5441], ["N", 0.421, 0.4127, 0.9763], ["Si", 0.0066, 0.9799, 0.6575], ["Si", 0.3914, 0.8735, 0.9556], ["Si", 0.563, 0.8516, 0.5828], ["N", 0.1057, 0.2751, 0.6016], ["Si", 0.9596, 0.3125, 0.7182], ["Si", 0.268, 0.4685, 0.5801], ["O", 0.8784, 0.7695, 0.4713], ["N", 0.336, 0.3322, 0.5759], ["O", 0.5033, 0.9958, 0.583], ["N", 0.2501, 0.8741, 0.7863], ["Si", 0.5862, 0.6555, 0.7211], ["N", 0.9446, 0.4952, 0.4935], ["Si", 0.3859, 0.7327, 0.5754], ["N", 0.3161, 0.7905, 0.9165], ["O", 0.6861, 0.1108, 0.6428], ["N", 0.2893, 0.7646, 0.4934], ["Si", 0.2181, 0.9097, 0.9114]]}, "structure_after_r2scan": {"lattice_angstrom": [[11.229, 0.0, 0.0], [0.0, 11.229, 0.0], [0.0, 0.0, 32.208]], "sites_fractional": [["Ge", 0.0259, 0.0283, 0.4297], ["Ge", 0.239, 0.2285, 0.4383], ["Ge", 0.0042, 0.5118, 0.4361], ["Ge", 0.2282, 0.7114, 0.4406], ["Ge", 0.5404, 0.0017, 0.4333], ["Ge", 0.7323, 0.2192, 0.4328], ["Ge", 0.5508, 0.528, 0.4303], ["Ge", 0.7572, 0.7317, 0.4335], ["Ge", 0.3782, 0.1108, 0.3958], ["Ge", 0.3798, 0.6241, 0.3943], ["Ge", 0.8828, 0.1299, 0.3877], ["Ge", 0.8766, 0.6153, 0.3871], ["Si", 0.1306, 0.3755, 0.3958], ["Si", 0.1305, 0.8659, 0.3957], ["Si", 0.627, 0.3632, 0.3906], ["Si", 0.652, 0.8784, 0.3895], ["Si", 0.2493, 0.9922, 0.3508], ["Si", 0.2524, 0.4988, 0.3507], ["Si", 0.759, 0.0039, 0.3462], ["Si", 0.7462, 0.4916, 0.3478], ["Ge", 0.0085, 0.2611, 0.348], ["Ge", 0.0036, 0.7528, 0.3487], ["Ge", 0.4943, 0.2457, 0.3494], ["Ge", 0.5066, 0.7568, 0.3504], ["Ge", 0.1264, 0.1236, 0.3051], ["Ge", 0.3736, 0.3764, 0.3051], ["Ge", 0.1264, 0.6236, 0.3051], ["Ge", 0.3736, 0.8764, 0.3051], ["Ge", 0.6264, 0.1236, 0.3051], ["Ge", 0.8736, 0.3764, 0.3051], ["Ge", 0.6264, 0.6236, 0.3051], ["Ge", 0.8736, 0.8764, 0.3051], ["Ge", 0.0014, 0.9986, 0.2605], ["Ge", 0.2486, 0.2514, 0.2605], ["Ge", 0.0014, 0.4986, 0.2605], ["Ge", 0.2486, 0.7514, 0.2605], ["Ge", 0.5014, 0.9986, 0.2605], ["Ge", 0.7486, 0.2514, 0.2605], ["Ge", 0.5014, 0.4986, 0.2605], ["Ge", 0.7486, 0.7514, 0.2605], ["Ge", 0.3736, 0.1236, 0.2169], ["Ge", 0.3736, 0.6236, 0.2169], ["Ge", 0.8736, 0.1236, 0.2169], ["Ge", 0.8736, 0.6236, 0.2169], ["Si", 0.1264, 0.3764, 0.2169], ["Si", 0.1264, 0.8764, 0.2169], ["Si", 0.6264, 0.3764, 0.2169], ["Si", 0.6264, 0.8764, 0.2169], ["Si", 0.2486, 0.9986, 0.1743], ["Si", 0.2486, 0.4986, 0.1743], ["Si", 0.7486, 0.9986, 0.1743], ["Si", 0.7486, 0.4986, 0.1743], ["Ge", 0.0014, 0.2514, 0.1743], ["Ge", 0.0014, 0.7514, 0.1743], ["Ge", 0.5014, 0.2514, 0.1743], ["Ge", 0.5014, 0.7514, 0.1743], ["Ge", 0.1264, 0.1236, 0.1307], ["Ge", 0.3736, 0.3764, 0.1307], ["Ge", 0.1264, 0.6236, 0.1307], ["Ge", 0.3736, 0.8764, 0.1307], ["Ge", 0.6264, 0.1236, 0.1307], ["Ge", 0.8736, 0.3764, 0.1307], ["Ge", 0.6264, 0.6236, 0.1307], ["Ge", 0.8736, 0.8764, 0.1307], ["Ge", 0.0005, 0.9995, 0.0851], ["Ge", 0.2456, 0.2566, 0.0846], ["Ge", 0.9987, 0.5056, 0.0811], ["Ge", 0.2389, 0.7544, 0.0859], ["Ge", 0.4976, 0.0072, 0.0853], ["Ge", 0.7464, 0.2554, 0.0866], ["Ge", 0.4996, 0.4932, 0.0889], ["Ge", 0.7471, 0.7532, 0.086], ["Ge", 0.3631, 0.126, 0.0395], ["Ge", 0.3573, 0.6058, 0.0497], ["Ge", 0.8624, 0.1257, 0.0424], ["Ge", 0.8524, 0.621, 0.0362], ["Si", 0.144, 0.396, 0.0357], ["Si", 0.1199, 0.8784, 0.0386], ["Si", 0.6227, 0.3782, 0.0436], ["Si", 0.6324, 0.8918, 0.0438], ["Si", 0.221, 0.0228, 0.9964], ["Si", 0.2967, 0.4941, 0.9879], ["Si", 0.7613, 0.9922, 0.995], ["Si", 0.6826, 0.5276, 0.9951], ["Ge", 0.0282, 0.2314, 0.013], ["Ge", 0.9575, 0.7796, 0.9992], ["Ge", 0.4855, 0.2716, 0.002], ["Ge", 0.5008, 0.7412, 0.0236], ["Si", 0.4248, 0.8326, 0.4963], ["N", 0.9186, 0.6447, 0.6979], ["Si", 0.1693, 0.4049, 0.6715], ["Si", 0.1305, 0.5971, 0.8481], ["N", 0.1009, 0.1709, 0.8929], ["Si", 0.727, 0.794, 0.8789], ["O", 0.2216, 0.4635, 0.6281], ["N", 0.3073, 0.7096, 0.6797], ["Si", 0.8451, 0.8542, 0.5868], ["Si", 0.8299, 0.5416, 0.7128], ["N", 0.2798, 0.5977, 0.8554], ["Si", 0.7393, 0.2361, 0.661], ["Si", 0.3234, 0.6316, 0.9068], ["N", 0.6962, 0.9005, 0.5915], ["Si", 0.4365, 0.3102, 0.7796], ["N", 0.8748, 0.8126, 0.8914], ["O", 0.383, 0.9331, 0.6663], ["N", 0.4693, 0.9522, 0.8214], ["O", 0.3089, 0.6337, 0.7649], ["N", 0.0877, 0.678, 0.5477], ["Si", 0.1642, 0.7621, 0.67], ["O", 0.659, 0.5259, 0.8596], ["O", 0.3022, 0.2827, 0.4855], ["N", 0.0643, 0.2376, 0.7475], ["Si", 0.3566, 0.988, 0.5555], ["N", 0.6836, 0.5428, 0.704], ["Si", 0.9344, 0.8795, 0.4958], ["O", 0.334, 0.5914, 0.5719], ["Si", 0.0586, 0.0819, 0.9327], ["Si", 0.3298, 0.9276, 0.8234], ["O", 0.1684, 0.1581, 0.8158], ["N", 0.4722, 0.7646, 0.6152], ["N", 0.1473, 0.9042, 0.6531], ["O", 0.5424, 0.767, 0.6941], ["Si", 0.2214, 0.2058, 0.7289], ["N", 0.8743, 0.5564, 0.8981], ["N", 0.2921, 0.1215, 0.5532], ["O", 0.8143, 0.063, 0.759], ["O", 0.5071, 0.3386, 0.9004], ["N", 0.9308, 0.9107, 0.6987], ["Si", 0.0456, 0.1444, 0.7897], ["Si", 0.6369, 0.6221, 0.8131], ["Si", 0.0116, 0.6434, 0.5948], ["Si", 0.8052, 0.2744, 0.5722], ["N", 0.5225, 0.9204, 0.9547], ["N", 0.8655, 0.9003, 0.9733], ["O", 0.6955, 0.0699, 0.9581], ["O", 0.4537, 0.5715, 0.9138], ["Si", 0.5854, 0.0047, 0.846], ["Si", 0.9361, 0.4419, 0.8699], ["N", 0.0229, 0.3615, 0.6727], ["Si", 0.9047, 0.9537, 0.7501], ["Si", 0.3718, 0.5661, 0.8138], ["Si", 0.996, 0.24, 0.6383], ["O", 0.0776, 0.4701, 0.8627], ["Si", 0.7899, 0.1449, 0.7992], ["N", 0.8469, 0.2622, 0.6216], ["N", 0.6748, 0.6012, 0.4505], ["O", 0.7106, 0.5178, 0.7875], ["O", 0.5054, 0.2347, 0.5202], ["Si", 0.429, 0.7964, 0.6651], ["N", 0.9081, 0.0794, 0.9153], ["O", 0.8948, 0.431, 0.823], ["N", 0.2246, 0.0489, 0.7163], ["O", 0.2399, 0.2858, 0.6861], ["N", 0.0719, 0.9286, 0.9249], ["N", 0.1226, 0.6016, 0.4625], ["Si", 0.6593, 0.0541, 0.5942], ["Si", 0.9511, 0.1808, 0.8771], ["Si", 0.9445, 0.7688, 0.7223], ["O", 0.2087, 0.5063, 0.7062], ["Si", 0.3632, 0.2441, 0.5295], ["Si", 0.2142, 0.1308, 0.8619], ["O", 0.5013, 0.2533, 0.8225], ["O", 0.7044, 0.7385, 0.8338], ["N", 0.704, 0.1558, 0.5569], ["O", 0.2778, 0.1142, 0.6324], ["O", 0.0913, 0.6805, 0.636], ["Si", 0.2425, 0.2068, 0.5951], ["O", 0.9194, 0.0008, 0.4695], ["N", 0.6609, 0.4757, 0.9443], ["O", 0.884, 0.716, 0.5947], ["O", 0.868, 0.8891, 0.5391], ["Si", 0.4696, 0.2326, 0.8701], ["N", 0.9265, 0.1552, 0.8251], ["N", 0.2833, 0.9757, 0.9514], ["Si", 0.1608, 0.9425, 0.7469], ["N", 0.1518, 0.4497, 0.5409], ["N", 0.119, 0.7833, 0.7262], ["O", 0.5944, 0.6405, 0.9959], ["O", 0.746, 0.3992, 0.5514], ["O", 0.6862, 0.6981, 0.9143], ["Si", 0.5103, 0.4492, 0.9326], ["Si", 0.0786, 0.5583, 0.5122], ["Si", 0.1767, 0.7942, 0.5288], ["N", 0.6594, 0.9278, 0.8836], ["N", 0.7451, 0.2955, 0.4833], ["N", 0.6344, 0.1086, 0.4631], ["N", 0.2786, 0.8501, 0.5663], ["N", 0.333, 0.227, 0.7602], ["N", 0.2436, 0.9778, 0.8635], ["Si", 0.0404, 0.3755, 0.5673], ["Si", 0.8423, 0.3872, 0.511], ["N", 0.8788, 0.4225, 0.7402], ["Si", 0.3288, 0.5846, 0.7106], ["Si", 0.9174, 0.9263, 0.9221], ["N", 0.1077, 0.1215, 0.9812], ["Si", 0.6417, 0.1971, 0.5083], ["O", 0.926, 0.9376, 0.6148], ["Si", 0.1907, 0.7271, 0.7709], ["N", 0.6261, 0.3243, 0.67], ["Si", 0.8027, 0.4107, 0.7861], ["O", 0.7487, 0.278, 0.7892], ["O", 0.0758, 0.6929, 0.88], ["O", 0.9097, 0.3141, 0.8919], ["Si", 0.7179, 0.5599, 0.9027], ["Si", 0.6034, 0.0035, 0.9255], ["O", 0.6011, 0.6894, 0.7661], ["Si", 0.2556, 0.0076, 0.6659], ["N", 0.4959, 0.7717, 0.5391], ["O", 0.249, 0.5635, 0.946], ["O", 0.1265, 0.1275, 0.4546], ["N", 0.8848, 0.8133, 0.7677], ["N", 0.4683, 0.5377, 0.7077], ["O", 0.4032, 0.9736, 0.5079], ["N", 0.0315, 0.1131, 0.6593], ["O", 0.3743, 0.4326, 0.7997], ["O", 0.9834, 0.5, 0.5913], ["O", 0.3308, 0.204, 0.8757], ["O", 0.5451, 0.3525, 0.7493], ["Si", 0.9525, 0.6867, 0.9068], ["O", 0.5439, 0.1079, 0.8872], ["O", 0.1074, 0.6467, 0.8009], ["Si", 0.5799, 0.4195, 0.7052], ["O", 0.3729, 0.7824, 0.9933], ["O", 0.0797, 0.8748, 0.5037], ["N", 0.0402, 0.002, 0.7706], ["O", 0.8403, 0.2245, 0.6991], ["O", 0.9976, 0.6952, 0.9545], ["O", 0.6829, 0.0821, 0.8228], ["O", 0.4923, 0.6269, 0.8256], ["O", 0.499, 0.8511, 0.454], ["N", 0.9329, 0.2977, 0.5415], ["N", 0.4189, 0.4073, 0.9746], ["Si", 0.0022, 0.9718, 0.6565], ["Si", 0.3899, 0.8647, 0.9526], ["Si", 0.5591, 0.845, 0.5816], ["N", 0.1016, 0.2679, 0.5991], ["Si", 0.9546, 0.3057, 0.7165], ["Si", 0.2645, 0.4627, 0.579], ["O", 0.8752, 0.7709, 0.4695], ["N", 0.3314, 0.3262, 0.5741], ["O", 0.5007, 0.9905, 0.581], ["N", 0.2476, 0.8639, 0.7846], ["Si", 0.5798, 0.6461, 0.7197], ["N", 0.9436, 0.4906, 0.4907], ["Si", 0.3825, 0.7268, 0.5741], ["N", 0.3143, 0.7832, 0.9129], ["O", 0.6812, 0.1059, 0.6398], ["N", 0.2876, 0.7629, 0.491], ["Si", 0.2146, 0.9022, 0.9096]]}, "definitions": "The barrier for holes is the channel's valence edge less the insulator's, and that for electrons is the insulator's conduction edge less the channel's. By our own rule, the glass's valence edge passes over one filled level for every 20 anions, which in oxides usually puts it 0.2 to 0.7 eV under the highest, and with nitrogen can put it further. Its conduction edge passes over up to as many empty levels that are spread over fewer than ten atoms.", "notes_on_the_results": {"why_null": "Most of this design's stacks have no gap, so charge can cross their interfaces and pin the line-up. The mean barriers are left null, as are those of each stack with no gap."}, "run_times": ["r²SCAN and HSE06 on the channel's crystal in our DFT code (8 atoms): 227 s on 16 vCPUs (AMD EPYC).", "melt, quench and vibrations of the glass with PET-MAD, 6 runs (125 atoms): 1,807 to 3,124 s each on 4 vCPUs (AMD EPYC).", "r²SCAN relaxation of the glass in our DFT code, 5 runs (125 atoms): 89 to 434 s each on 16 vCPUs (AMD EPYC).", "levels of the glass in our DFT code, once with HSE06 and twice with dielectric-dependent PBE0, 5 runs (125 atoms): 281 to 481 s each on 16 vCPUs (AMD EPYC, Intel Xeon).", "r²SCAN relaxation of the glass in our DFT code, with no result: 279 s on 16 vCPUs (AMD EPYC).", "melt and quench of the insulator on the channel with PET-MAD, 10 runs (249 atoms): 1,032 to 2,041 s each on 16 vCPUs (AMD EPYC).", "r²SCAN relaxation of the stack in our DFT code, 10 runs (249 atoms): 217 to 442 s each on 16 vCPUs (AMD EPYC, Intel Xeon)."]}